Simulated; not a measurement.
{"formula": "La2CoZnSb", "space_group": "P4/mmm", "property": "orbital make-up of the electronic states", "method": {"name": "r²SCAN+rVV10, with Löwdin's projections of the states", "program": "our DFT code", "known_error": "In our tests on 61 crystals, our DFT code and VASP agreed within 0.05 eV on a centre and 1 point on a share nine times in ten, but another choice of orbitals often changes a share by 10 to 60% of itself, and typically moves a centre by 0.1 eV, or by 0.3 for an early metal's d and 0.7 for a metal's p."}, "notes": ["Our DFT code projects the states on free atoms' orbitals, made orthogonal by Löwdin's method, and our own script averages over energy, so counts and shares are approximate.", "A shell's centre is the mean energy of the middle 80% of its filled states, over all its element's atoms, and its marks are the means around their 10% and 90% points. Its count includes its share of the bonds, so a formally empty shell has one too.", "In our tests against measurement (in arXiv:1505.05245 and arXiv:2007.11150), r²SCAN put the d states of Zn and Cd 1.6 to 3.2 eV too high.", "Energies are from the Fermi level, and states are counted down to −12 eV, or −17 for La 5d, Zn 3d, Sb 5s and Sb 5p. A shell may have gaps between its marks, so its centre is a mean and needn't be a level. Weight in a distant band can pull a mark far out, and the centre too.", "Densities of states are of both spins, and are converged to about 5%, except beside narrow peaks and in dips. Those at the Fermi level are averaged over about 0.1 eV, so beside a steep edge they take in its tail.", "The rest of the states lies in shells that aren't named, such as most elements' outer s, or in no orbital, as between the atoms. Most metals' empty p shells aren't projected on, so their neighbours' counts and shares take in part of that weight.", "The d shell of La is wide enough to take in part of the neighbours' states, so its weight in the filled states and at the Fermi level can be too high.", "The f shell of La is empty in the free atom, so its count is mixed in from other states, and its weight in the filled states and at the Fermi level depends much on the projection.", "These states are calculated without spin–orbit coupling, which would split Sb 5p.", "The remaining notes are on the crystal's structure and ground state.", "r²SCAN puts the magnetic metals Cr, Fe and Co too low in energy beside many of their compounds, so one that has been made can seem unstable, most of all where that element is among its competing phases."], "values": {"filled_shells": {"La 5d": {"electrons_per_atom": 2.3, "centre_eV": -2.35, "lower_mark_eV": null, "upper_mark_eV": -0.7}, "La 4f": {"electrons_per_atom": 0.3, "centre_eV": -1.35, "lower_mark_eV": -2.7, "upper_mark_eV": -0.4}, "Co 3d": {"electrons_per_atom": 8.0, "centre_eV": -1.77, "lower_mark_eV": -2.6, "upper_mark_eV": -1.0}, "Zn 3d": {"electrons_per_atom": 10.0, "centre_eV": -6.84, "lower_mark_eV": -7.0, "upper_mark_eV": -6.8}, "Sb 5s": {"electrons_per_atom": 1.6, "centre_eV": -8.86, "lower_mark_eV": -9.1, "upper_mark_eV": -7.8}, "Sb 5p": {"electrons_per_atom": 3.9, "centre_eV": -1.97, "lower_mark_eV": -3.4, "upper_mark_eV": -0.8}}, "states_at_the_fermi_level_per_eV_per_atom": 0.32, "mean_states_per_eV_per_atom_in_ranges_from_the_fermi_level": {"−1.5 to 0 eV": 0.86, "−0.3 to 0 eV": 0.25, "0 to 0.3 eV": 0.35, "0 to 1.5 eV": 0.54}, "shares_at_the_fermi_level_percent": {"La 5d": 56, "Co 3d": 10, "La 4f": 7, "Sb 5p": 7, "Zn 3d": 1, "the rest": 19}, "states_at_the_fermi_level_per_eV_per_atom_of_its_element": {"La 5d": 0.44, "La 4f": 0.057, "Co 3d": 0.17, "Zn 3d": 0.009, "Sb 5s": 0.006, "Sb 5p": 0.11}}, "structure": {"cell": {"a": 5.189, "c": 4.635}, "sites": [["La", "2e", 0, 0.5, 0.5], ["Co", "1b", 0, 0, 0.5], ["Zn", "1a", 0, 0, 0], ["Sb", "1c", 0.5, 0.5, 0]], "relaxed_in": "r²SCAN+rVV10", "starting_structure": "a calculated one from the Alexandria database"}, "ground_state": {"method": "r²SCAN+rVV10", "program": "our DFT code", "energy_above_hull_meV_per_atom": 150, "magnetic_order": "none"}, "notes_on_the_results": {"notes": ["Part of La 5d lies far down, among the s bands, which pull its lower mark down to −5.7 eV, so that isn't given as a value.", "Within 1.5 eV of the Fermi level the density of states, per eV and atom and averaged over about 0.1 eV, is highest (1.91) at −1.25 eV. It stays above half of that from −2.83 to −0.98 eV, which reaches beyond those 1.5 eV. Within 1.5 eV of the Fermi level it is lowest (0.23) at −0.20 eV."]}, "run_times": {"this_property": ["Our DFT code, r²SCAN+rVV10 single point with density of states (5 atoms, 392 k-points, 2,366-point k-mesh for the density of states): 43 s on 4 vCPUs (Intel Xeon)."]}}